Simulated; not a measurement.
{"formula": "Pt7Ag", "space_group": "Fm-3m", "property": "optical response and colour of a metal", "method": {"name": "r²SCAN", "program": "dft", "known_error": "In our tests on 21 metals, its reflectance near 633 nm missed the measured one by 4 percentage points in the median, but by 19 to 28 in copper, TiN and AuAl₂, and in an earlier test by 38 in VN."}, "notes": ["The spectrum is that of independent particles, without local fields or spin–orbit coupling. The free electrons' damping isn't calculated, but taken as 0.1 eV. The transitions between bands are smeared by 0.1 eV, and their lifetimes, which would smooth peaks and dips, are left out.", "A reflectance is a flat surface's at normal incidence, and the colour is that of its mirror reflection in daylight. They and ε are means over polarisations. The film is free-standing and has that mean ε, and the sunlight is AM1.5G. The sphere is far smaller than the wavelength, and a value for a range is a mean over photon energy.", "The lowest plasmon is taken as the first energy at which ε₁ rises through zero with an ε₂ under 2, or under 5 if that zero is sharp."], "values": {"unscreened_plasma_energy_of_free_electrons_eV": 7.16, "lowest_plasmon_eV": null, "interband_onset_eV": null, "reflectance_percent": {"450 nm": 67, "550 nm": 75, "633 nm": 77, "650 nm": 77}, "permittivity_at_633_nm": {"ε1": -22, "ε2": 19}, "interband_ε2": {"0.5 eV": 107, "0.75 eV": 68, "1 eV": 44, "1.25 eV": 29, "1.5 eV": 25, "2 eV": 18, "3 eV": 11, "5 eV": 4.5}, "plasmonic_quality_−ε1/ε2_at_633_nm": 1.1, "colour_CIELAB": {"L*": 89, "a*": 0, "b*": 6, "C*": 6}, "sunlight_absorbed_by_an_opaque_piece_percent": 21, "daylight_through_a_10_nm_film_percent": 21, "absorption_of_a_small_sphere_in_water_um2_per_um3": {"400 to 700 nm": 13, "700 to 1350 nm": 2.0}, "mean_interband_ε2_from_800_to_2500_nm": 49}, "structure": {"cell": {"a": 7.902}, "sites": [["Pt", "4a", 0, 0, 0], ["Pt", "24d", 0, 0.25, 0.25], ["Ag", "4b", 0.5, 0.5, 0.5]], "relaxed_in": "r²SCAN", "starting_structure": "a calculated one from the Alexandria database"}, "ground_state": {"method": "r²SCAN", "program": "dft", "energy_above_hull_meV_per_atom": 6, "magnetic_order": "none"}, "notes_on_the_results": {"notes": ["The mean ε₁ first rises through zero at 6.08 eV, but with an ε₂ of 3.3 that is too damped to count as a plasmon. With such a loss a zero counts only if its width is under a fifth of its energy, and this one's width is 2.22 eV. The mean ε has no plasmon up to 24 eV.", "The mean ε₂ of the transitions between bands is already over 1 at 0.3 eV, the lowest energy that is looked at, so no onset is given.", "The absorption of a small sphere of it in water has no strong, clear peak between 0.5 and 5 eV, but rises to 110 μm² per μm³ by 5 eV. The sphere's plasmon needs ε₁ near −3.5 and a small ε₂."]}, "run_times": {"this_property": ["r²SCAN single point with independent-particle optics (8 atoms, 8×8×8 k-mesh, 148 bands, k·p interpolation between the k-points): 56 s on 4 vCPUs (AMD EPYC)."]}}